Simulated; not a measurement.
{"formula": "CuFeV2O7", "space_group": "C2", "property": "surface energy and band edges", "of": {"face": "(1 1 -1)", "terminations": ["O, with FeO at 0.32 Å beneath it as cut", "CuO, with O at 0.22 Å beneath it as cut"]}, "method": {"name": "r²SCAN+U (U = 2.5 eV on Fe and 1 eV on V) on a slab, with HSE06 for the band edges that are marked so", "program": "dft"}, "notes": ["The cut breaks 5.9 Fe–O (2.01 to 2.07 Å), 3.0 Cu–O (2.07 Å) and 3.0 V–O (1.76 Å) bonds per nm², for the two new faces together.", "The slab's two sides differ, so its energy and stress are their means, and any pair of numbers is in the order of the terminations.", "With a U, the d or f electrons at a face may have several states, and no other was sought.", "The slab is bare and stoichiometric. A learned potential (PET-OMat) chose its cut and starting positions, from which r²SCAN+U relaxed it, with its middle held.", "The remaining notes are on the crystal's structure and ground state.", "r²SCAN binds monovalent Cu in oxides too weakly against divalent Cu and the metal, by about 0.1 eV for each Cu atom in our test against measurement. So it makes Cu₂O unstable against CuO and Cu, though the real one is stable.", "In our tests on oxides, the gap in r²SCAN with a U missed measured ones by 0.5 eV on average, and was about as often too wide as too narrow.", "r²SCAN+U can choose the wrong magnetic order, or give one to a crystal that really has none."], "caution": "Some of these results are doubtful; see the notes after them.", "structure": {"cell": {"a": 6.806, "b": 8.171, "c": 4.951, "beta": 105.97}, "sites": [["Cu", "2a", 0, 0, 0], ["Fe", "2a", 0, 0.3726, 0], ["V", "4c", 0.2161, 0.7196, 0.4058], ["O", "2b", 0, 0.7921, 0.5], ["O", "4c", 0.0966, 0.1917, 0.2797], ["O", "4c", 0.158, 0.5353, 0.2584], ["O", "4c", 0.2493, 0.8609, 0.1612]], "relaxed_in": "r²SCAN+U (U = 2.5 eV on Fe and 1 eV on V)", "starting_structure": "a calculated one from the Open Quantum Materials Database", "slab": {"atoms": 110, "thickness_A": 19.6, "surface_cell": {"a": 6.6, "b": 10.63, "gamma": 106.1}}}, "values": {"mean_surface_energy_J_per_m2": null, "ionisation_energy_eV": null, "electron_affinity_eV": null}, "ground_state": {"method": "r²SCAN+U", "program": "dft", "energy_above_hull_meV_per_atom": 12, "magnetic_order": "antiferromagnetic"}, "notes_on_the_results": {"notes": ["The slab, or the cell that it's set against, may not have kept the crystal's state of spins and orbitals, since the slab has under a quarter of that cell's gap. So its figures are unreliable, and none is given as a value."], "on_the_method": {"known_error": "None applies, since it gives no value."}}, "run_times": {"this_property": ["The learned potential PET-OMat, first guess at the structure, which DFT may not use (22 atoms): 13 s on 4 vCPUs (AMD EPYC).", "The learned potential PET-OMat, screening and relaxations of candidate slabs, 4 runs: from 2.7 min (at most 96 atoms, 1 face) to 9.1 min (at most 200 atoms, 5 faces) on 16 vCPUs (AMD EPYC), summing to 23 min.", "r²SCAN+U single point, 20 runs (spin-polarised): from 26 s (22 atoms, 140 k-points) to 34 min (110 atoms, 20 k-points, cell with vacuum) on 16 vCPUs, summing to 2.7 h.", "r²SCAN+U single point, 3 runs (110 atoms, 54 k-points, spin-polarised, cell with vacuum): 14 to 21 min each on 32 vCPUs (Intel Xeon), summing to 48 min.", "r²SCAN+U relaxation in a fixed cell, 9 runs (spin-polarised, cell with vacuum): from 2.1 min (44 atoms, 12 k-points, 5 steps) to 17 min (66 atoms, 24 k-points, 7 steps) on 16 vCPUs, summing to 73 min.", "r²SCAN+U relaxation in a fixed cell, 2 runs (110 atoms, 24 k-points, spin-polarised, cell with vacuum): 15 min (10 steps) and 17 min (9 steps) on 32 vCPUs (Intel Xeon).", "HSE06 single point with band energies (22 atoms, 36 k-points, bands at 5 k-points, spin-polarised): 52 s on 16 vCPUs (Intel Xeon).", "r²SCAN+U single point with band energies (22 atoms, 36 k-points, bands at 1 k-point, spin-polarised): 28 s on 4 vCPUs (Intel Xeon).", "r²SCAN+U single point with band energies, 2 runs (spin-polarised): 27 s (22 atoms, 75 k-points, bands at 1 k-point) and 33 min (110 atoms, 20 k-points, bands at 20 k-points, cell with vacuum) on 16 vCPUs (Intel Xeon).", "r²SCAN+U single point with band energies (110 atoms, 54 k-points, bands at 17 k-points, spin-polarised, cell with vacuum): 24 min on 32 vCPUs (Intel Xeon).", "HSE06 single point, 4 runs (spin-polarised, cell with vacuum): from 11 min (44 atoms, 12 k-points) to 17 min (66 atoms, 8 k-points) on 16 vCPUs (Intel Xeon), summing to 57 min.", "Together these used 150 vCPU-hours.", "These runs were for 4 cuts of its faces together."]}}